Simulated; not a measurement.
{"step": "RhCl(PF3)2* → Rh(PF3)2* + Cl*", "covered_by": "Cl*, 10 in the cell, or 5.6 a nm²", "face": "Rh(211)", "about": "Part of a network of reactions for the thermal atomic layer deposition of Rh on itself. The slab was cut from the crystal at rev-vdW-DF2's lattice (a = 3.811 Å), and is 8.4 Å thick, with its lowest 50% of atoms held. It has (111) terraces three atoms wide, between (100) steps. In rev-vdW-DF2's tests of this slab with Cl, CO and an adatom, a finer k-mesh than the energies' moved an energy of adsorption by up to 0.02 eV (1.3%), a wider cell (where the site was the same) by 0.006 eV (0.4%), and more held layers by 0.03 eV (1.7%), where the percentages are of those energies' mean size. The clean slab has no moment in rev-vdW-DF2, but r²SCAN+rVV10 has a magnetic state that is 2 meV an atom lower, which isn't used.", "method": "Plane-wave PAW DFT in our DFT code. rev-vdW-DF2 made the structures and vibrations, from starts that learned potentials proposed, and r²SCAN+rVV10, optB88-vdW and RPBE are single points on those structures. optB88-vdW is close kin to rev-vdW-DF2, so their agreement shows little. RPBE has no dispersion, so it binds large fragments too weakly, to the slab and to each other. A star marks what is adsorbed. Energies are electronic, with no zero-point energy unless they say so. PET-MAD ran with D3 dispersion. The slab is Rh120, with its lowest 60 atoms held, in a cell of 1.78 nm² by 25 Å, with a dipole correction. Its k-mesh is 2×2 shifted for structures and 2×2 shifted for energies, which are extrapolated from a Gaussian smearing of 0.2 eV. Each energy had a search for lower electronic states. rev-vdW-DF2's also tested for a magnet, and the other methods have spin only where it found one. In a bond or a structure the slab's atoms are marked (s) and the layer's (l), and z is from the slab's highest atom under the layer alone. Atoms count as bonded within 1.22 times the sum of their covalent radii plus 0.1 Å, and hollows of different stacking aren't told apart. Wavenumbers are with the slab held still, so by the reduced mass the stretch of a bond to one of its atoms is too low, by up to about half where that atom is much the lighter. The layer is held still too, so the stretch of a heavy atom's bond to one of its light atoms can be several times too low. The layer's copies are spectators, and whatever the equation names is added to them. Every structure has that same count, which stay whole on the slab but are arranged anew, and its energy is taken against the layer alone, as its own search arranged it, which needn't be the lowest way. What is added can squeeze the spectators into the rest of a small cell, which can cost more than on a wide face at this coverage. Only a metal atom that is added, bare or in a complex, may bond to spectators, and not if one of its ligands is their like. Any other bond to one counts as another species, and so as another step. Whether such a layer would form, or last at a process's temperature, isn't tested here. Each reactant and product is at its lowest found, in a cell of its own with the whole layer. But RhCl(PF3)2* was sought by landing the free molecule, so a lower form may lie behind a barrier. A path may pass through such a form, and the values still count from the given one.", "the_layer_alone_in_rev-vdW-DF2": {"copies_by_their_bonds": {"Cl to 3 Rh": 6, "Cl to 2 Rh": 4}}, "search": "The learned potential PET-MAD began 18 scans and 40 guesses with the bonds half made, tried tops in 64 further arrangements of the spectators, and refined the lowest. DFT tried 3 of its lowest paths, and a lower one may exist. Moves between sites, of the spectators too, are taken to be faster than the step.", "known_errors": ["Against 15 barriers of small molecules on Ru, Rh, Ir and NiAl, derived from measurements (three are those of functionals that match molecular beams, one of them RPBE), the mean absolute error was 0.41 eV (46% of the mean size) in rev-vdW-DF2, 0.50 (55%) in r²SCAN+rVV10, 0.35 (39%) in optB88-vdW and 0.16 (18%) in RPBE. On average rev-vdW-DF2 put the 7 from the gas 0.56 eV (77%) too low, the 5 splittings on the surface 0.29 eV (31%) too low and the 3 recombinations 0.28 eV (22%) too high. In rev-vdW-DF2, 29 differences between them of over 0.2 eV (0.87 on average) were 58% off, and 86% had the right sign. So rev-vdW-DF2 missed our pass mark (0.2 eV and 25%, with differences under 50% off and 85% right in sign). RPBE met it. Trends between faces are barely tested. No measured case had a halogen, a precursor or a large ligand, or was on Mo or a silicide.", "In all 26 whole reactions that were checked against tabulated enthalpies (of metal halides, carbonyls and RuO₄), all four methods put the way from the gaseous precursor to the film too far uphill, by a mean 1.6 to 1.9 eV a molecule (47% to 57% of the mean size). Their spread doesn't show this error, and how it's shared among the steps is unknown.", "That check is of clean faces. Among spectators only two values were checked, water's binding among O on Ru and CO's barrier to burning among O on Rh (with 0.44 of a layer, against the measured 0.5), and the mean absolute error was 0.18 eV (20% of the mean size) in rev-vdW-DF2, 0.33 (37%) in r²SCAN+rVV10, 0.18 (21%) in optB88-vdW and 0.27 (30%) in RPBE. These are too few for a pass.", "A lower arrangement may exist. A fragment that is no step's reactant has seldom had such a start.", "Of 161 random states and tops on covered faces, a search twice as long from another seed found one lower by over 0.1 eV for 29 (18%), by 1.12 eV at most, and only a higher one for 25. It found one for 1 of the 2 that had none.", "In 14 random cases with no spin in the narrower cells, VASP's r²SCAN+rVV10 gave the saddles' heights over their two ends within 0.008 eV of this program's on average (1.0% of their mean size), and 0.04 eV at worst."], "outcome": "The top is a saddle that was converged on DFT's forces, with a negative curvature along its mode. DFT relaxations from its two sides gave the structures before and after it. Those could stop at 0.05 eV/Å, so either may be a shelf and no true minimum.", "top_above_the_reactants_eV": {"covered": {"rev-vdW-DF2": 0.3, "r²SCAN+rVV10": 0.35, "optB88-vdW": 0.22, "RPBE": 0.14, "range": "0.21 eV, 83% of their mean size (0.13 eV without RPBE)"}, "clean": {"rev-vdW-DF2": 0.08, "r²SCAN+rVV10": 0.07, "optB88-vdW": 0.07, "RPBE": 0.03}}, "top_above_the_free_molecule_eV": {"covered": {"rev-vdW-DF2": -2.63, "r²SCAN+rVV10": -3.15, "optB88-vdW": -2.74, "RPBE": -0.14, "range": "3.01 eV, 139% of their mean size (0.52 eV without RPBE)", "signs": "agree"}, "clean": {"rev-vdW-DF2": -4.16, "r²SCAN+rVV10": -4.73, "optB88-vdW": -4.16, "RPBE": -2.19}}, "rise_of_the_top_from_the_clean_face_eV": {"rev-vdW-DF2": 1.53, "r²SCAN+rVV10": 1.58, "optB88-vdW": 1.42, "RPBE": 2.05, "range": "0.63 eV, 38% of their mean size (0.16 eV without RPBE)", "signs": "agree"}, "entrance": "PET-MAD pressed the molecule through the layer onto the slab and lifted it off in several ways, and DFT relaxed only the highest point of the lowest one or two, with the height of its centre held and springs that keep its bonds from stretching far, which can raise it. A point whose layer then moved by over 0.8 Å is passed over, so the easiest way in may be lower. It lay 3.5 Å from the slab, and at 0.25 eV against the free molecule in rev-vdW-DF2. It was still 1.5 Å above the layer there, so that energy probably comes from bending the molecule or rearranging the layer, which weren't told apart. It may be a real cost of getting ready to bind, or may be the search's. The layer moved by up to 0.5 Å in that relaxation, so a point further in may lie higher.", "rates": {"about": "By transition-state theory, at kT/h over the highest in free energy of the top and the two sides, with no tunnelling, diffusion or count of equivalent paths. Where two fragments meet, a constant is per site, and is to be multiplied by both coverages. The adsorbate's atoms vibrate harmonically on a rigid slab, with imaginary modes and those under 50 cm⁻¹ raised to that, which understates the entropy of what is loosely bound. They leave out the layer's own vibrations and the entropy of its arrangements. The products apart have no energy here, so no rise to them is counted.", "°C": [200, 300, 400], "forward": {"rev-vdW-DF2_zero_point_change_to_the_top_eV": 0.0, "rev-vdW-DF2_prefactor_over_the_top_at_300_°C_per_s": "2.8e+12", "log10_rate_constant_per_s": {"rev-vdW-DF2": [9.3, 9.8, 10.2], "r²SCAN+rVV10": [8.8, 9.4, 9.9], "optB88-vdW": [10.1, 10.5, 10.8], "RPBE": [10.9, 11.2, 11.4], "range": [2.1, 1.8, 1.5], "range_without_RPBE": [1.3, 1.1, 0.9]}}, "from_the_gas": {"about": "Of an ideal gas that is trapped at every collision, and then either leaves or takes this step, on 15 sites a nm². It assumes a free way to where the path begins, which may be a ready hole in the layer, so the real chance may be orders of magnitude lower.", "collisions_per_site_and_s_at_10_Pa": [4600.0, 4100.0, 3800.0], "log10_chance_per_collision_if_the_way_in_is_free": {"rev-vdW-DF2": [0.0, 0.0, 0.0], "r²SCAN+rVV10": [0.0, 0.0, 0.0], "optB88-vdW": [0.0, 0.0, 0.0], "RPBE": [-5.6, -5.7, -5.7], "range": [5.6, 5.7, 5.7], "range_without_RPBE": [0.0, 0.0, 0.0]}}}, "in_rev-vdW-DF2": {"apart": {"RhCl(PF3)2*": "Rh to 5 Rh; Cl to 1 Rh; P to 1 Rh"}, "along_the_path": {"before": {"eV_against_the_top_on_the_structures_mesh": -0.11, "parting_Rh1–Cl2_Å": 2.55, "bonded": "Rh to 5 Rh; Cl to 1 Rh; P to 1 Rh"}, "top": {"eV_against_the_top_on_the_structures_mesh": 0.0, "parting_Rh1–Cl2_Å": 3.34, "bonded": "Rh to 5 Rh; Cl to 1 Rh"}, "after": {"eV_against_the_top_on_the_structures_mesh": -0.17, "parting_Rh1–Cl2_Å": 4.55, "bonded": "Rh to 5 Rh; Cl to 3 Rh"}}, "at_the_top": {"bonds_to_the_slab_Å": {"Rh1–Rh(s)": [2.67, 2.69, 2.73, 2.75, 2.78], "Cl2–Rh(s)": [2.3]}, "own_bonds_Å": {"Rh1–P4": 2.19, "F3–P4": 1.58, "P4–F5": 1.57, "P4–F6": 1.58, "Rh1–P8": 2.21, "F7–P8": 1.58, "P8–F9": 1.57, "P8–F10": 1.58}, "bader_charge_e": -0.32, "bader_charges_e": {"Rh1": -0.06, "Cl2": -0.4, "F3": -0.81, "P4": 2.45, "F5": -0.78, "F6": -0.79, "F7": -0.79, "P8": 2.45, "F9": -0.8, "F10": -0.79}, "work_function_eV": {"the_layer_alone": 5.63, "with_it": 5.78}, "wavenumbers_cm-1": "3 56 58 63 72 80 84 92 110 114 126 169 174 195 208 242 270 273 343 346 359 373 481 494 785 796 817 830 845 850", "to_the_nearest_spectators_Å": ["F9–Cl(l) 2.93", "F5–Cl(l) 3.07", "F6–Cl(l) 3.22"], "structure_Å": "Rh1 0.00 0.00 0.89; Cl2 1.13 3.08 1.50; F3 1.74 -2.75 1.70; P4 0.91 -1.49 2.20; F5 1.91 -1.05 3.33; F6 -0.10 -2.28 3.12; F7 0.03 0.97 3.94; P8 -0.93 0.89 2.69; F9 -1.58 2.31 2.89; F10 -2.07 0.03 3.35; Rh(s) -0.26 1.36 -1.46; Rh(s) 0.32 -1.28 -1.45; Rh(s) 2.17 0.48 -0.78; Rh(s) -2.43 0.95 0.00; Rh(s) -1.80 -1.74 -0.04; Rh(s) 1.60 3.12 -0.74; Cl(l) -2.10 4.89 1.61; Cl(l) 3.95 0.78 1.93; Cl(l) -0.43 -5.22 1.83"}}, "notes": ["On the clean face, the Rh–Cl distance is already 2.88 Å in the minimum before the saddle, which is past what counts as a bond. "], "doubts": ["Some of these results are doubtful; see the notes after them."], "notes_on_the_results": {"doubts": ["In rev-vdW-DF2 1 of 6 starts of RhCl(PF3)2* didn't stay as they were. The lowest of those became RhCl(PF3)* + PF3*, 0.19 eV below the given state, which may be short-lived.", "On PET-MAD 9 of 56 starts of RhCl(PF3)2* broke up, so it may split where it reaches the slab, as most of those starts put it in a ready hole in the layer. Its state is only the lowest that stayed whole.", "RhCl(PF3)2* on the clean face is 0.16 eV higher in rev-vdW-DF2 in the lowest pose found with no bond past the usual limit.", "In rev-vdW-DF2 3 of 5 starts of RhCl(PF3)2* on the clean face didn't stay as they were. The lowest of those became Rh(PF3)* + PF3* + Cl*, 0.68 eV below the given state, which may be short-lived.", "On PET-MAD 63 of 112 starts of RhCl(PF3)2* on the clean face broke up, so it may split as it lands. Its state is only the lowest that stayed whole.", "On a rigid slab the saddle has no imaginary mode, so its lowest one is left out of the rates."]}, "run_times": ["a search for a fragment's layers with the learned potential PET-MAD (150 atoms): 5,695 s on 16 vCPUs (AMD EPYC).", "anneals by molecular dynamics, and relaxations with a learned potential, and not DFT (130 atoms): 65 s on one shared H100.", "relaxations with a learned potential, and not DFT (130 atoms): 1 s on one shared H100.", "rev-vdW-DF2 relaxation of a slab in our DFT code, 4 runs (130 atoms): 215 to 735 s each on 16 vCPUs (AMD EPYC, Intel Xeon).", "rev-vdW-DF2 single point on a slab in our DFT code, with a search for lower electronic states, 3 runs (130 to 140 atoms): 81 to 435 s each on 16 vCPUs (AMD EPYC).", "a search for a fragment's poses with the learned potential PET-MAD (130 atoms): 2,266 s on 16 vCPUs (AMD EPYC).", "a search for a step's saddles with the learned potential PET-MAD, 2 runs (130 to 140 atoms): 1,380 to 2,096 s each on 16 vCPUs (AMD EPYC).", "a search for a fragment's poses among spectators with the learned potential PET-MAD (140 atoms): 1,835 s on 16 vCPUs (AMD EPYC).", "rev-vdW-DF2 search for a saddle and its ends in our DFT code, with the learned potential PET-MAD choosing the steps (140 atoms): 8,898 s on 16 vCPUs (Intel Xeon).", "r²SCAN+rVV10 single point on a slab in our DFT code, with a search for lower electronic states, 2 runs (130 to 140 atoms): 281 to 286 s each on 16 vCPUs (AMD EPYC).", "optB88-vdW single point on a slab in our DFT code, with a search for lower electronic states, 2 runs (130 to 140 atoms): 119 to 123 s each on 16 vCPUs (AMD EPYC, Intel Xeon).", "RPBE single point on a slab in our DFT code, with a search for lower electronic states, 2 runs (130 to 140 atoms): 69 to 160 s each on 16 vCPUs (AMD EPYC, Intel Xeon).", "rev-vdW-DF2 force constants of an adsorbate by finite differences in our DFT code, 2 runs (140 atoms): 1,488 to 2,041 s each on 16 vCPUs (AMD EPYC, Intel Xeon)."]}